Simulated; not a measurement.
{"formula": "Ca3GaN3", "space_group": "P6_3/m", "property": "electronic permittivity and Born charges", "method": {"name": "HSE06 perturbation theory, with the ions held, on the structure from r²SCAN", "program": "dft", "known_error": "In our tests of HSE06 on 19 crystals without moments, the electronic permittivity was typically 2% from the measured one, and at worst 35% too low."}, "notes": ["The indices and the reflectance, at normal incidence, hold well below the gap and above the vibrations, and the polarisability is by Clausius and Mossotti's relation. A single permittivity is a mean over directions, and the single index and the reflectance follow from the mean electronic permittivity. The principal indices are listed lowest first, and the birefringence is their spread.", "Tensors have x along a and y in the plane of a and b, and a Born tensor is that of the atom at its site's listed position, with a row for each direction of the field.", "The structure's stability wasn't tested in HSE06.", "The remaining notes are on the crystal's structure and ground state.", "The gap in r²SCAN is typically 20 to 30% too narrow, by our tests."], "caution": "Some of these results are doubtful; see the notes after them.", "values": {"electronic_permittivity": 5.29, "refractive_index": 2.3, "principal_refractive_indices": [2.113, 2.389, 2.389], "birefringence": 0.276, "reflectance_below_the_gap": 0.155, "electronic_polarisability_Å3_per_formula_unit": 15.7, "electronic_permittivity_tensor": [[5.71, 0, 0], [0, 5.71, 0], [0, 0, 4.46]], "born_charges_e": [{"site": "Ca", "mean": 2.19, "tensor": [[1.76, -0.54, 0], [-0.59, 2.54, 0], [0, 0, 2.28]]}, {"site": "Ga", "mean": 1.75, "tensor": [[2.58, 0.05, 0], [-0.05, 2.58, 0], [0, 0, 0.09]]}, {"site": "N", "mean": -2.78, "tensor": [[-3.23, -0.22, 0], [-0.14, -2.79, 0], [0, 0, -2.31]]}]}, "structure": {"cell": {"a": 7.157, "c": 5.05}, "sites": [["Ca", "6h", 0.3515, 0.069, 0.25], ["Ga", "2c", "1/3", "2/3", 0.25], ["N", "6h", 0.0832, 0.6934, 0.25]], "relaxed_in": "r²SCAN", "starting_structure": "a calculated one from the Materials Project"}, "ground_state": {"method": "r²SCAN", "program": "dft", "energy_above_hull_meV_per_atom": 0, "magnetic_order": "none"}, "notes_on_the_results": {"notes": ["Where the gap without exact exchange is narrow or closed, as it is here, HSE06's electronic permittivity can be far off.", "The remaining notes are on the crystal's structure and ground state.", "Learned potentials relaxed some other structures of this formula and put them higher, and DFT didn't calculate them, so one may still be lower."]}, "run_times": {"this_property": ["HSE06 single point (14 atoms, 36 k-points): 15 s on 16 vCPUs (AMD EPYC).", "HSE06 DFPT permittivity and Born charges with their ground state (14 atoms, 36 k-points, further k-points of its own for the field's response): 1.9 min on 16 vCPUs (Intel Xeon 6975P-C).", "Together these used 34 vCPU-minutes."]}}